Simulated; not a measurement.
{"formula": "Cs2SO4", "space_group": "Pnma", "property": "the optical frequencies, with the atoms that move in each", "method": {"name": "lattice dynamics at Γ, starting from the crystal as relaxed in BEEF-vdW", "program": "VASP 6.6.1", "run_in": "BEEF-vdW", "as_run": ["VASP calculated the vibrations at Γ from displacements in BEEF-vdW, for the relaxed crystal."], "in_general": "The harmonic frequencies at the zone centre of the primitive cell are calculated in the ground state's own method and magnetic order, for a metal or an insulator. They leave out the longitudinal shift, anharmonicity and the rest of the zone, so they can't show that a crystal is stable. Against 15 or more crystals' measurements, r²SCAN's and HSE06's highest frequency was typically 2 or 3% off, more if soft. Our DFT code gives the force constants, or VASP the forces on displaced atoms, from which our own scripts take them. The scripts impose the crystal's symmetry and the acoustic sum rule, and find the modes."}, "notes": ["VASP calculated the vibrations at Γ from displacements in BEEF-vdW, for the relaxed crystal."], "structure": {"cell": {"a": 8.56, "b": 6.408, "c": 11.283}, "sites": [["Cs", "4c", 0.0077, 0.25, 0.1955], ["Cs", "4c", 0.3295, 0.25, 0.9103], ["S", "4c", 0.2607, 0.25, 0.5835], ["O", "4c", 0.2043, 0.25, 0.4573], ["O", "4c", 0.4351, 0.25, 0.587], ["O", "8d", 0.1995, 0.0589, 0.6447]], "relaxed_in": "BEEF-vdW", "starting_structure": "a measured one from the Crystallography Open Database"}, "values": {"lowest_optical_vibration_at_Γ_in_cm⁻¹": 35, "highest_vibration_at_Γ_without_the_longitudinal_shift_in_cm⁻¹": 1082}, "notes_on_the_results": {"notes": ["Optical vibrations at Γ in cm⁻¹, each with the element that has the largest share of its kinetic energy: 35 (79% Cs), 38 (88% Cs), 41 (98% Cs), 41 (99% Cs), 43 (75% Cs), 44 (88% Cs), 47 (93% Cs), 47 (99% Cs), 49 (98% Cs), 52 (99% Cs), 54 (97% Cs), 55 (91% Cs), 55 (85% Cs), 55 (69% Cs), 56 (92% Cs), 60 (86% Cs), 62 (91% Cs), 63 (96% Cs), 66 (91% Cs), 71 (73% O), 72 (79% Cs), 73 (69% O), 76 (85% Cs), 81 (48% O), 83 (66% O), 83 (77% O), 85 (66% O), 85 (51% O), 85 (58% O), 87 (81% O), 88 (93% O), 89 (82% O), 93 (96% O), 93 (63% O), 95 (79% O), 96 (91% O), 98 (85% O), 98 (91% O), 100 (80% O), 102 (87% O), 102 (57% O), 104 (74% O), 105 (91% O), 111 (69% O), 122 (63% O), 419 (100% O), 421 (100% O), 422 (100% O), 423 (100% O), 423 (100% O), 425 (100% O), 425 (100% O), 425 (100% O), 577 (79% O), 579 (79% O), 580 (80% O), 580 (79% O), 581 (78% O), 581 (78% O), 582 (79% O), 583 (79% O), 584 (79% O), 584 (81% O), 586 (80% O), 590 (81% O), 911 (100% O), 911 (100% O), 911 (100% O), 915 (100% O), 1024 (54% O), 1029 (53% O), 1032 (54% O), 1033 (53% O), 1033 (54% O), 1034 (53% O), 1034 (54% O), 1050 (54% O), 1062 (54% O), 1066 (54% O), 1073 (54% O), 1082 (54% O). In a polar crystal these are the transverse frequencies.", "Each element's frequency in cm⁻¹, if one of its atoms moved in every primitive cell, all in step, with the other atoms held, as a root mean square over sites and directions: Cs 58, S 762 and O 563. The root mean square of all the frequencies at Γ, with the three acoustic ones as zero, is 514 cm⁻¹."]}, "run_times": {"this_calculation": ["VASP, BEEF-vdW forces in one displaced cell for Γ phonons, 26 runs (28 atoms, 18 k-points): 4.0 to 15 min each on 16 vCPUs, summing to 2.5 h."]}}